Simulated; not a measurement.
{"formula": "Ag2CoF6", "space_group": "P2_1/c", "property": "band gap and magnetic moments under pressure", "method": {"name": "r²SCAN+U (U = 2.3 eV on Co), from cells of slightly less and more volume with the shape and atoms relaxed, at 0 K", "program": "dft", "known_error": "In our tests of r²SCAN on nine mostly stiff crystals without moments, the gap's dE/d ln V was on average 1.0 eV from the measured one and its dE/dP 7 meV per GPa, though a soft crystal's error per GPa can be many times that, and those tests say nothing of a magnet's slopes."}, "notes": ["The remaining notes are on the crystal's structure and ground state.", "A non-collinear magnetic order, of which none was calculated, may be lower.", "r²SCAN+U can choose the wrong magnetic order, or give one to a crystal that really has none."], "caution": "Some of these results are doubtful; see the notes after them.", "values": {"gap_slope_with_pressure_meV_per_GPa": -29.0, "gap_slope_with_log_volume_eV": 0.82, "least_direct_gap_slope_with_log_volume_eV": 0.59, "log_moment_slope_with_log_volume": -0.05, "hydrostatic_bulk_modulus_GPa": 28.5}, "structure": {"cell": {"a": 5.527, "b": 8.492, "c": 6.516, "beta": 123.5}, "sites": [["Ag", "4e", 0.296, 0.1196, 0.7133], ["Co", "2a", 0, 0, 0], ["F", "4e", 0.0866, 0.018, 0.3393], ["F", "4e", 0.2169, 0.6797, 0.5868], ["F", "4e", 0.3404, 0.1244, 0.0758]], "relaxed_in": "r²SCAN+U (U = 2.3 eV on Co)", "starting_structure": "a calculated one from the Alexandria database"}, "ground_state": {"method": "r²SCAN+U", "program": "dft", "energy_above_hull_meV_per_atom": 64, "band_gap_eV": 0.38, "magnetic_order": "antiferromagnetic"}, "notes_on_the_results": {"notes": ["With 1% less and more volume (steps of 0.01 in ln V), and the shape and atoms relaxed, in the same magnetic order, the pressure changes by +0.30 and −0.27 GPa, which is a bulk modulus of 28.5 GPa. Each 1% of volume changes a by 0.56%, b by 0.53% and c by 0.04%, and the angles too.", "The r²SCAN+U gap changes by −9 meV when squeezed and by +8 meV when stretched, so dE/d ln V is 0.82 eV and dE/dP is −29.0 meV per GPa.", "The least direct gap changes by −6 meV when squeezed and by +6 meV when stretched, so its dE/d ln V is 0.59 eV and its dE/dP is −20.8 meV per GPa.", "The integral of the spin density's size, which is 0.55 μB per atom, changes by +0.05% when squeezed and by −0.06% when stretched, so d ln m/d ln V is −0.05.", "A slope of under 1 eV in the volume is within the method's error, so even its sign is unsure.", "The remaining notes are on the crystal's structure and ground state.", "Another structure of this formula, one built by analogy with a form of Ag₂RhF₆, in space group P4_2/mnm, lies 40 meV per atom below the crystal.", "The crystal has moments on Ag, which has no U, and in our tests on such compounds the gap in r²SCAN+U was typically a third of HSE06's."]}, "run_times": {"this_property": ["r²SCAN+U relaxation in a fixed cell, 7 runs (36 atoms, 72 k-points, spin-polarised): from 32 s (1 step) to 96 s (5 steps) on 16 vCPUs, summing to 8.6 min.", "r²SCAN+U single point with band energies, 3 runs (36 atoms, 72 k-points, bands at 33 k-points, spin-polarised): 41 to 47 s each on 16 vCPUs (AMD EPYC), summing to 2.2 min.", "Together these used 2.9 vCPU-hours."]}}